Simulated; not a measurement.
{"formula": "Ta4Cr", "space_group": "I4/m", "property": "Bader charges", "method": {"name": "r²SCAN, with Bader's analysis of the density", "program": "our DFT code", "known_error": "In our tests on over 100 crystals, our DFT code's and VASP's mean charges of an element differed by 0.01 e in the median, and by about 0.3 e at most, in perchlorates, where our DFT code's match a calculation with all the electrons."}, "notes": ["A Bader charge is not an oxidation state: in a salt it's usually smaller, and in an alloy it also counts how the atoms share the space.", "Our own script averages the atoms' charges, and gives any maximum of the density on a bond between two like atoms of a non-metal or metalloid to those atoms.", "Electrons between the atoms, as in an electride, count as an atom's unless the density has a maximum there.", "The values leave out spin–orbit coupling.", "The remaining notes are on the crystal's structure and ground state.", "r²SCAN puts the magnetic metals Cr, Fe and Co too low in energy beside many of their compounds, so one that has been made can seem unstable, most of all where that element is among its competing phases."], "structure": {"cell": {"a": 7.273, "c": 3.175}, "sites": [["Ta", "8h", 0.2151, 0.4107, 0], ["Cr", "2a", 0, 0, 0]], "relaxed_in": "r²SCAN", "starting_structure": "a calculated one from the Alexandria database"}, "values": {"mean_charges_e": {"Ta": 0.07, "Cr": -0.29}, "mean_basin_volumes_Å3": {"Ta": 17.6, "Cr": 13.7}}, "ground_state": {"method": "r²SCAN", "program": "our DFT code", "energy_above_hull_meV_per_atom": 69, "magnetic_order": "none"}, "run_times": {"this_property": ["Our DFT code, r²SCAN single point with Bader charges (5 atoms, 1,029 k-points): 31 s on 4 vCPUs (AMD EPYC)."]}}